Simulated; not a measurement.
{"formula": "Mg11Ni4Ga9", "space_group": "Cmmm", "property": "relaxed structure and formation energy", "method": {"name": "r²SCAN", "program": "dft", "known_error": "On alloys and other crystals with few anions or none in our tests, it missed measured formation enthalpies by 0.05 eV per atom and volumes by 1.5% on average. Its competing phases and elements may have used any of our builds. Put on one zero, their energies agreed within 0.13 meV per atom in nine of ten, but about one magnetic run in fifty ended in another state."}, "notes": ["A learned potential took the relaxation's first steps, and DFT finished it. No distortion of lower symmetry was looked for, except any that an order of spins or orbitals brings, so the crystal may be unstable against one.", "The hull is built from a list of measured and predicted phases of these elements, in the same method. Most of those were relaxed by a learned potential and then loosely by DFT, which in a few left the potential's cell as it was.", "In our tests the cohesive energies of 22 transition metals missed by 0.4 eV per atom on average, and a compound carries its elements' errors in proportion.", "The states at the Fermi level are averaged over about 0.1 eV.", "A label such as Mg1 counts that element's sites, in the structure's order.", "The formation energy is relative to hcp Mg, ferromagnetic fcc Ni and α-Ga.", "Our list of phases has no other structure of this formula, so none was compared."], "structure": {"cell": {"a": 11.693, "b": 17.553, "c": 3.996}, "sites": [["Mg", "2a", 0, 0, 0], ["Mg", "4g", 0.3003, 0, 0], ["Mg", "4i", 0, 0.174, 0], ["Mg", "4i", 0, 0.3709, 0], ["Mg", "8p", 0.2499, 0.1659, 0], ["Ni", "8q", 0.1449, 0.4062, 0.5], ["Ga", "2c", 0.5, 0, 0.5], ["Ga", "8q", 0.1169, 0.2662, 0.5], ["Ga", "8q", 0.1425, 0.0779, 0.5]], "relaxed_in": "r²SCAN", "before_relaxation": {"source": "a calculated one from the Alexandria database", "space_group": "Cmmm", "cell": {"a": 12.078, "b": 17.923, "c": 3.905}, "sites": [["Mg", "2a", 0, 0, 0], ["Mg", "4g", 0.3011, 0, 0], ["Mg", "4i", 0, 0.1715, 0], ["Mg", "4i", 0, 0.3707, 0], ["Mg", "8p", 0.2486, 0.1664, 0], ["Ni", "8q", 0.1458, 0.4062, 0.5], ["Ga", "2c", 0.5, 0, 0.5], ["Ga", "8q", 0.1158, 0.2655, 0.5], ["Ga", "8q", 0.1436, 0.0767, 0.5]]}}, "values": {"formation_energy_eV_per_atom": -0.182, "energy_above_hull_meV_per_atom": 92, "cohesive_energy_eV_per_atom": 2.81, "band_gap_eV": 0.0, "states_at_fermi_level_per_eV_per_atom": 0.37, "unenhanced_sommerfeld_coefficient_mJ_per_K2_per_mol_of_atoms": 0.87, "density_g_per_cm3": 4.57, "volume_Å3_per_atom": 17.09, "magnetic_order": "none", "dimensions_of_bonding": 3, "is_polar": false, "nearest_neighbours_Å": {"Ni–Ga": 2.36, "Mg–Ni": 2.67, "Mg–Ga": 2.8}, "neighbours": {"Mg1": "8 Ga at 2.94 Å and 4 Mg (2 at 3.05 and 2 at 3.51 Å)", "Mg2 and Mg4": "4 Ni at 2.67 to 2.69 Å, 5 Mg at 2.97 to 3.51 Å and 6 Ga at 3.02 to 3.07 Å", "Mg3": "8 Ga (4 at 2.91 and 4 at 3.10 Å) and 4 Mg (2 at 2.93, 1 at 3.05 and 1 at 3.46 Å) [cuboctahedron]", "Mg5": "2 Ni at 2.67 Å, 6 Ga (2 at 2.80, 2 at 2.82 and 2 at 3.08 Å) and 4 Mg at 2.93 to 3.00 Å [distorted cuboctahedron]", "Ni": "3 Ga (1 at 2.36, 1 at 2.48 and 1 at 2.50 Å) and 6 Mg (4 at 2.67 and 2 at 2.69 Å)", "Ga1": "4 Ni at 2.36 Å and 8 Mg (4 at 3.02 and 4 at 3.07 Å) [distorted cuboctahedron]", "Ga2": "1 Ni at 2.48 Å, 2 Ga at 2.73 and 3.16 Å and 8 Mg at 2.80 to 3.08 Å", "Ga3": "1 Ni at 2.50 Å, 1 Ga at 2.73 Å and 8 Mg at 2.82 to 3.10 Å"}, "shortest_distances_of_other_pairs_Å": {"Ni–Ni": 3.29}, "lowest_mixture_of_other_formulas": [{"formula": "MgNiGa", "space_group": "Cmcm", "share_of_atoms": 0.5, "formation_energy_eV_per_atom": -0.383, "structure_is_from": "our own calculations"}, {"formula": "Mg2Ga", "space_group": "P-62c", "share_of_atoms": 0.25, "formation_energy_eV_per_atom": -0.154, "structure_is_from": "the Materials Project"}, {"formula": "MgGa", "space_group": "Cmcm", "share_of_atoms": 0.25, "formation_energy_eV_per_atom": -0.173, "structure_is_by_analogy": true}], "energy_above_that_mixture_meV_per_atom": 92}, "notes_on_the_results": {"notes": ["No lower state came from starting with parallel or opposed spins."]}, "run_times": {"relaxation_and_ground_state": ["The learned potential PET-OMat, first guess at the structure, which DFT may not use (24 atoms): 7 s on 4 vCPUs (AMD EPYC).", "r²SCAN single point, 2 runs (24 atoms): 49 s (24 k-points, spin-polarised) and 50 s (90 k-points, light settings) on 4 vCPUs (Intel Xeon).", "r²SCAN single point, 10 runs: from 13 s (24 atoms, 108 k-points, light settings) to 51 s (24 atoms, 90 k-points, spin-polarised, light settings) on 16 vCPUs, summing to 4.8 min.", "r²SCAN relaxation (24 atoms, 120 k-points, 6 steps): 29 s on 16 vCPUs (Intel Xeon).", "r²SCAN single point with band energies (24 atoms, 120 k-points, bands at 118 k-points): 50 s on 16 vCPUs (Intel Xeon).", "Together these used 1.7 vCPU-hours."]}}